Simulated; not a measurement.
{"formula": "CaSn(AsO4)2", "space_group": "C2/m", "property": "refractive index and optical absorption", "method": {"name": "r²SCAN by independent particles, moved to HSE06's gap, without excitons, local fields, phonons or spin–orbit coupling", "program": "dft", "known_error": "In our tests on 54 crystals with direct gaps over 1.2 eV, it missed the refractive index measured below the gap by 3% on average, while Abbe numbers were about a quarter too high, and absorption near the edge was often only half the measured."}, "notes": ["The remaining notes are on the crystal's structure and ground state.", "The gap in r²SCAN is typically 20 to 30% too narrow, by our tests."], "values": {"refractive_index_at_long_wavelengths": 1.75, "electronic_permittivity": 3.07, "refractive_index_at_589_nm": 1.78, "refractive_index_at_589_nm_by_polarisation": {"along b": 1.76, "at 13° from a": 1.76, "at 12° from c": 1.81}, "birefringence_at_long_wavelengths": 0.058, "birefringence_at_589_nm": 0.059, "abbe_number": 46, "onset_of_direct_absorption_at_1_per_μm_eV": 4.85, "onset_above_band_gap_eV": 0.53, "onset_of_direct_absorption_at_10_per_μm_eV": 5.94, "direct_absorption_at_589_nm_per_μm": 0, "efficiency_of_an_ideal_solar_cell_0.5_μm_thick_by_direct_absorption_percent": 0.0}, "structure": {"cell": {"a": 8.125, "b": 5.541, "c": 7.226, "beta": 91.38}, "sites": [["Ca", "2a", 0, 0, 0], ["Sn", "2c", 0, 0, 0.5], ["As", "4i", 0.3638, 0, 0.7288], ["O", "4i", 0.2466, 0, 0.5331], ["O", "4i", 0.2788, 0, 0.9328], ["O", "8j", 0.0157, 0.2465, 0.2842]], "relaxed_in": "r²SCAN", "starting_structure": "a calculated one, made by putting other elements into a structure from the Materials Project or the Crystallography Open Database and relaxing it with the learned potential PET-OMat"}, "ground_state": {"method": "r²SCAN", "program": "dft", "energy_above_hull_meV_per_atom": 36, "magnetic_order": "none"}, "notes_on_the_results": {"notes": ["Every transition is moved up by 1.14 eV, which makes the least direct gap 4.42 eV, as in HSE06. The band gap in HSE06 is 4.31 eV, and without phonons nothing is absorbed between the two.", "The transition across r²SCAN's least direct gap, at Γ, is weak: its Kane energy 2|p|²/m is 0.44 eV, as a mean over polarisations. The first transition at that point whose mean Kane energy is 1 eV or more lies 0.82 eV higher.", "Direct absorption that is under 1 per μm, but can still matter in a thick piece, begins at the least direct gap of 4.42 eV.", "Some polarisation reaches 1 per μm at 4.45 eV, and at 5.46 eV all of them do, a spread of 1.02 eV. The first polarisation lies along b and the last at 20° from c, 90° apart.", "Up to 11 eV, the mean ε₂, smoothed, has peaks of 1.8 at 7.1 eV, 2.0 at 8.1 eV and 2.7 at 8.9 eV.", "The onsets share the error of HSE06's gap. In our tests on crystals other than halides to which it gave 4 to 6 eV, HSE06 missed 14 measured band gaps by 0.4 eV on average, nearly always too narrow, and 28 edges of absorption by as much, either way."]}, "run_times": {"this_property": ["HSE06 single point with band energies (12 atoms, 32 k-points, bands at 2 k-points): 24 s on 16 vCPUs (AMD EPYC).", "r²SCAN single point with independent-particle optics, 2 runs (12 atoms, 100 k-points): 17 s (1 k-point for the optics, 25 empty bands) and 2.9 min (41 empty bands) on 4 vCPUs (AMD EPYC).", "Together these used 19 vCPU-minutes."]}}